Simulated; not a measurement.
{"formula": "Fr2AgBiF6", "space_group": "Fm-3m", "property": "effective masses", "method": {"name": "r²SCAN without spin–orbit coupling or phonons, as the bare bands' conductivity masses, averaged over each edge's carriers at 300 K", "program": "The DFT code and BoltzTraP2 26.3.1", "known_error": "Without spin–orbit coupling, masses in compounds of Tl, Pb, Bi, Po or At can be far off, and in our tests on two lead chalcogenides were about four times the measured ones or more."}, "notes": ["The distance to the next band is the least at one k-point, among the states within 0.1 eV of the edge.", "Spin–orbit coupling on its heavy atoms can change the masses markedly.", "The remaining notes are on the crystal's structure and ground state.", "Nearly all the compounds of Fr from which the hull is built are copies of like elements' compounds, so a missing competing phase is likelier than usual.", "r²SCAN puts Cu's and Ag's filled d levels too high, so such a compound's gap is typically 1 to 2 eV too narrow, and can close.", "With spin–orbit coupling a gap in r²SCAN is usually too narrow, so it needn't be nearer the real one than the gap without."], "caution": "Some of these results are doubtful; see the notes after them.", "values": {"electron_mass_mₑ": 0.8, "electron_density_of_states_mass_mₑ": 2.2, "effective_density_of_conduction_states_at_300_K_per_cm3": 8.5e+19, "conduction_bottom_at": "L", "distance_to_the_next_conduction_band_eV": 1.24, "hole_mass_mₑ": 0.95, "hole_density_of_states_mass_mₑ": 2.3, "effective_density_of_valence_states_at_300_K_per_cm3": 8.8e+19, "valence_top_at": "X", "distance_to_the_next_valence_band_eV": 0.5}, "structure": {"cell": {"a": 9.422}, "sites": [["Fr", "8c", 0.25, 0.25, 0.25], ["Ag", "4a", 0, 0, 0], ["Bi", "4b", 0.5, 0.5, 0.5], ["F", "24e", 0.2597, 0, 0]], "relaxed_in": "r²SCAN", "starting_structure": "a guess, made by putting other elements into another crystal's structure, with its cell estimated from like compounds, by learned potentials and a fit to DFT's volumes"}, "ground_state": {"method": "r²SCAN", "program": "dft", "energy_above_hull_meV_per_atom": 0, "magnetic_order": "none"}, "notes_on_the_results": {"notes": ["With spin–orbit coupling the conduction bottom is at Γ, so the electrons' masses may differ from these."]}, "run_times": {"this_property": ["r²SCAN single point with band energies (10 atoms, 4×4×4 k-mesh, bands at 20 k-points): 13 s on 4 vCPUs (Intel Xeon).", "r²SCAN single point with band energies, 4 runs (10 atoms, 4×4×4 k-mesh): from 11 s (bands at 202 k-points) to 22 s (bands at 320 k-points) on 16 vCPUs, summing to 65 s.", "BoltzTraP2, band interpolation and Boltzmann transport (10 atoms, 2 bands, 306 irreducible k-points): 4 s on 4 vCPUs (AMD EPYC).", "Together these used 18 vCPU-minutes."]}}